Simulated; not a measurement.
{"material": "amorphous Ge₇₄Bi₂₀Al₆ oxide", "nominal_atomic_percent": {"Al": 2.09, "Bi": 6.97, "Ge": 25.78, "O": 65.16}, "how_its_cells_were_made": "The learned potential PET-MAD-S 1.6 cooled 6 melts of about 100 atoms (starting temperature 3300 to 3700 K) at 72 to 82 K/ps, with its pressure corrected to DFT's, to 45% of their starting temperature, and then to 300 K in a few ps. VASP, in r²SCAN+rVV10 without spin, then relaxed each glass's atoms and volume at 0 K. Springs kept the hot anions from pairing. So fast a quench leaves more disorder than a real glass has, and the composition may really crystallise or unmix.", "cell": "Number 2 of 6. One cell's values scatter about the glass's.", "atoms_in_the_cell": {"Al": 2, "Bi": 6, "Ge": 26, "O": 64}, "structure": {"method": "A learned potential's quench, last relaxed in r²SCAN+rVV10 by our DFT code.", "cubic_cell_side_angstrom": 11.521, "positions_angstrom": {"Al": [[7.02, 4.59, 4.45], [3.54, 1.2, 5.48]], "Bi": [[11.3, 4.99, 6.6], [3.67, 4.75, 3.72], [1.44, 8.09, 0.36], [0.24, 11.22, 10.68], [1.46, 2.01, 7.91], [0.33, 4.23, 1.29]], "Ge": [[7.03, 5.79, 2.1], [5.62, 5.98, 7.09], [3.19, 1.42, 10.44], [1.93, 10.06, 6.04], [4.53, 3.19, 8.13], [11.49, 0.32, 2.3], [9.97, 6.12, 3.55], [7.33, 6.25, 9.58], [4.7, 10.04, 4.51], [6.91, 1.24, 8.51], [8.49, 9.5, 8.04], [7.32, 10.69, 10.69], [7.42, 3.8, 11.31], [3.09, 10.03, 8.9], [8.02, 0.14, 5.88], [11.42, 9.02, 3.68], [7.0, 1.69, 3.57], [8.71, 1.27, 1.03], [10.16, 7.64, 9.69], [4.69, 7.88, 2.23], [0.25, 4.87, 9.96], [1.26, 2.82, 4.3], [4.76, 2.66, 1.33], [9.72, 2.08, 7.5], [5.14, 8.24, 10.73], [5.44, 9.03, 7.11]], "O": [[5.61, 1.69, 2.51], [1.72, 9.72, 7.77], [8.67, 10.34, 9.6], [0.66, 3.04, 5.96], [1.43, 1.49, 10.39], [1.42, 4.46, 3.67], [4.7, 0.22, 4.68], [2.07, 0.3, 5.96], [8.59, 1.56, 8.72], [1.19, 5.62, 11.32], [8.56, 7.25, 10.31], [7.43, 0.12, 4.24], [4.05, 8.09, 0.59], [4.25, 10.22, 7.46], [4.47, 4.9, 7.86], [8.82, 10.22, 6.48], [1.06, 11.13, 1.15], [3.56, 0.21, 9.27], [2.91, 2.32, 4.28], [0.51, 9.32, 5.29], [7.18, 6.28, 7.84], [6.81, 8.99, 8.22], [3.54, 2.92, 9.56], [3.55, 3.79, 1.85], [4.04, 8.62, 9.45], [3.89, 2.31, 6.79], [6.32, 0.38, 9.91], [5.75, 3.48, 0.14], [3.91, 1.36, 0.48], [6.33, 9.38, 11.23], [10.61, 5.78, 1.98], [0.93, 8.44, 2.41], [1.93, 9.92, 10.4], [3.63, 6.74, 2.95], [0.97, 4.1, 8.56], [5.99, 5.45, 5.5], [10.15, 7.81, 3.97], [6.01, 9.35, 5.47], [10.76, 3.9, 10.97], [6.18, 2.79, 8.44], [3.17, 9.33, 5.03], [6.02, 4.64, 2.93], [10.21, 4.93, 4.77], [6.68, 0.35, 7.01], [9.22, 1.42, 5.95], [8.35, 2.09, 2.51], [4.7, 7.44, 7.02], [9.82, 3.82, 7.43], [6.35, 7.35, 1.86], [4.89, 9.48, 2.87], [7.99, 11.24, 0.69], [7.03, 2.91, 4.8], [8.14, 5.8, 3.54], [10.44, 1.04, 1.04], [11.01, 6.22, 9.09], [5.83, 6.67, 10.38], [7.99, 5.08, 0.87], [11.04, 8.52, 10.89], [7.65, 4.56, 9.78], [11.09, 1.2, 8.12], [10.7, 10.61, 3.25], [0.3, 1.79, 3.24], [9.82, 8.37, 8.13], [8.34, 2.35, 11.25]]}}, "density": {"method": "The volume that VASP's r²SCAN+rVV10 gave after the learned potential's quench.", "known_error": "It was 4% from the measured density (root mean square) in 45 oxide glasses and dense films.", "g_per_cm3": 4.58}, "thermal_conductivity": {"method": "Calculated by the harmonic theory of Allen and Feldman, in r²SCAN+rVV10 without spin, by our plane-wave PAW DFT code. That relaxed the cell's atoms again at its volume, to 0.003 eV/Å, and found its force constants by perturbation theory, at 500 eV and Γ. They were interpolated to 4×4×4 wavevectors, with the long-ranged forces of the Born charges. A mode's diffusivity sums its couplings to the others by the heat flux, and we gave that sum's delta function a Gaussian's standard deviation of 1.1 meV, which is four spacings of the lower half of the modes. The modes have Bose–Einstein statistics, and the structure is frozen at every temperature. Anharmonicity, the long free paths of sound waves, any electrons' heat and a film's interfaces are left out.", "known_error": "It usually reads low, and it failed its check on films. For about 55 bulk oxide glasses at room temperature, it gave a median 0.8 of the measured value, and 0.65 to 1.1 for eight in ten. About a quarter of those were measured as diffusivities, which we multiplied by our own heat capacities. For 19 oxide and nitride films the median was 0.8 too, but that range was 0.5 to 1.6, and it predicted the changes between one laboratory's films no better than assuming none. In–Zn and In–Ga–Zn oxides read 0.45 to 0.75, and no oxide of Hf or Zr could be checked. Other temperatures are nearly unchecked, and the cold values can be much lower still, as Si₃N₄'s was at 100 K.", "cautions": ["Some of these results are doubtful; see the notes after them."], "at_300_k_w_per_m_k": 0.53, "along_x_y_and_z_at_300_k_w_per_m_k": [0.453, 0.549, 0.588], "by_temperature_w_per_m_k": {"100 K": 0.339, "150 K": 0.421, "200 K": 0.471, "250 K": 0.505, "300 K": 0.53, "400 K": 0.563, "500 K": 0.583, "600 K": 0.595}, "notes_on_the_results": {"cautions": ["In this cell, some interpolated modes away from Γ are imaginary, and are left out."]}}, "dielectric_response": {"method": "Perturbation theory in r²SCAN+rVV10 by our DFT code, on a shifted 2×2×2 mesh, with the ions' part from the harmonic modes at Γ. One soft mode can dominate that part in a cell.", "known_error": "These weren't themselves checked against measurements. In 356 oxide cells both constants were a median 2% above those of a method in VASP, whose static constant erred by about 25% against measured oxides. That one was 1.6 to 1.8 times too high for five of nine films with much La or Zr, and only 0.4 to 0.6 of the four highest measured constants, those of Nb₂O₅, SrTa₂O₆, LaLuO₃ and a bismuth borate.", "electronic_dielectric_constant": 3.05, "static_dielectric_constant": 8.26, "mean_born_charges_e": {"Al": 2.68, "Bi": 3.63, "Ge": 3.37, "O": -1.8}}, "run_times": ["r²SCAN+rVV10 relaxation, perturbation theory with a field and Allen–Feldman sums in our DFT code (98 atoms): 709 s on 16 vCPUs (AMD EPYC)."]}